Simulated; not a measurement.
{"formula": "Ag(C4H4N2)(NO2)", "space_group": "C2/c", "property": "electronic permittivity and Born charges", "method": {"name": "HSE06 perturbation theory, with the ions held, on the structure from r²SCAN+rVV10", "program": "dft", "known_error": "In our tests of HSE06 on 19 crystals without moments, the electronic permittivity was typically 2% from the measured one, and at worst 35% too low, but no tested crystal was molecular or hydrogen-bonded."}, "notes": ["The indices and the reflectance, at normal incidence, hold well below the gap and above the vibrations, and the polarisability is by Clausius and Mossotti's relation. A single permittivity is a mean over directions, and the single index and the reflectance follow from the mean electronic permittivity. The principal indices are listed lowest first, and the birefringence is their spread.", "Tensors have x along a and y in the plane of a and b, and a Born tensor is that of the atom at its site's listed position, with a row for each direction of the field. An element's sites are numbered in the structure's order.", "The structure's stability wasn't tested in HSE06.", "The remaining notes are on the crystal's structure and ground state.", "Another structure of this formula may hold other molecules, as an isomer does, and then isn't a form of the same compound.", "r²SCAN+rVV10 puts Cu's and Ag's filled d levels too high, so such a compound's gap is typically 0.6 to 1.1 eV too narrow, and can close."], "caution": "The crystal's structure or ground state is in some doubt; see the notes after the results.", "values": {"electronic_permittivity": 3.07, "refractive_index": 1.75, "principal_refractive_indices": [1.556, 1.824, 1.862], "birefringence": 0.306, "reflectance_below_the_gap": 0.075, "electronic_polarisability_Å3_per_formula_unit": 13.9, "electronic_permittivity_tensor": [[3.06, 0, 0.51], [0, 3.33, 0], [0.51, 0, 2.83]], "born_charges_e": [{"site": "Ag", "mean": 1.14, "tensor": [[1.17, 0, 0.12], [0, 1.26, 0], [0.13, 0, 0.98]]}, {"site": "C1", "mean": 0.05, "tensor": [[0.21, 0.26, 0.04], [-0.46, -0.27, -0.35], [0.15, 0.2, 0.22]]}, {"site": "C2", "mean": 0.05, "tensor": [[-0.04, -0.23, -0.15], [0.62, 0.25, 0.4], [-0.2, -0.14, -0.05]]}, {"site": "O", "mean": -1.07, "tensor": [[-1.29, 0.66, -0.66], [-0.15, -0.68, -0.05], [-0.69, 0.68, -1.25]]}, {"site": "N1", "mean": 0.86, "tensor": [[1.48, 0, 1.32], [0, -0.21, 0], [1.37, 0, 1.3]]}, {"site": "N2", "mean": -0.37, "tensor": [[-0.54, -0.16, 0.02], [-0.26, -0.16, -0.16], [-0.01, -0.14, -0.4]]}, {"site": "H1", "mean": 0.19, "tensor": [[0.17, -0.09, 0.02], [-0.05, 0.26, 0], [0.01, -0.03, 0.14]]}, {"site": "H2", "mean": 0.15, "tensor": [[0.17, -0.03, 0.02], [0.03, 0.07, 0.02], [0, -0.01, 0.2]]}]}, "structure": {"cell": {"a": 12.072, "b": 7.891, "c": 6.026, "beta": 96.54}, "sites": [["Ag", "4e", 0, 0.035, 0.25], ["C", "8f", 0.1676, 0.335, 0.3814], ["C", "8f", 0.242, 0.0815, 0.5049], ["O", "8f", 0.0736, 0.2503, 0.8648], ["N", "4e", 0, 0.6651, 0.25], ["N", "8f", 0.1598, 0.1663, 0.3865], ["H", "8f", 0.101, 0.4051, 0.2865], ["H", "8f", 0.2359, 0.0554, 0.0088]], "relaxed_in": "r²SCAN+rVV10", "starting_structure": "a measured one from the Crystallography Open Database"}, "ground_state": {"method": "r²SCAN+rVV10", "program": "dft", "energy_above_hull_meV_per_atom": 469, "magnetic_order": "none"}, "notes_on_the_results": {"notes": ["The remaining notes are on the crystal's structure and ground state.", "Its volume ends 7% smaller than in the measured structure from which it began.", "Another structure of this formula, a measured one (COD 7201960) in space group Pca2_1, lies 219 meV per atom below the crystal."]}, "run_times": {"this_property": ["HSE06 single point (28 atoms, 18 k-points): 12 s on 16 vCPUs (Intel Xeon).", "HSE06 DFPT permittivity and Born charges with their ground state (28 atoms, 18 k-points, further k-points of its own for the field's response): 98 s on 16 vCPUs (Intel Xeon).", "Together these used 29 vCPU-minutes."]}}